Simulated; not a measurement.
{"formula": "CrNi12Si3", "space_group": "P4/mmm", "property": "relaxed structure and formation energy", "method": {"name": "r²SCAN", "program": "dft", "known_error": "On magnetic metals in our tests, it missed measured formation enthalpies by 0.08 eV per atom and volumes by 2% on average. Its competing phases and elements may have used any of our builds. Put on one zero, their energies agreed within 0.13 meV per atom in nine of ten, but about one magnetic run in fifty ended in another state."}, "notes": ["A learned potential took the relaxation's first steps, and DFT finished it. No distortion of lower symmetry was looked for, except any that an order of spins or orbitals brings, so the crystal may be unstable against one.", "The hull is built from a list of measured and predicted phases of these elements, in the same method. Most of those were relaxed by a learned potential and then loosely by DFT, which in a few left the potential's cell as it was.", "In our tests the cohesive energies of 22 transition metals missed by 0.4 eV per atom on average, and a compound carries its elements' errors in proportion.", "The states at the Fermi level are averaged over about 0.1 eV.", "A label such as Ni1 counts that element's sites, in the structure's order.", "Our list of phases has no other structure of this formula, so none was compared.", "r²SCAN puts the magnetic metals Cr, Fe and Co too low in energy beside many of their compounds, so one that has been made can seem unstable, most of all where that element is among its competing phases. In our tests, the formation energies of CoSb, Co₂P, Zr₂Co, HfCo₂, FeGe, FeSi and Cr₃Si lay about 0.1 to 0.2 eV per atom above measured ones, but those of Pt's alloys with Cr or Fe (CrPt₃, FePt, FePt₃ and Fe₃Pt) lay about as far below.", "r²SCAN can give a metal moments that are too large, or that the real one lacks, and can choose the wrong order."], "caution": "Some of these results are doubtful; see the notes after them.", "structure": {"cell": {"a": 3.481, "c": 13.895}, "sites": [["Cr", "1a", 0, 0, 0], ["Ni", "1c", 0.5, 0.5, 0], ["Ni", "1d", 0.5, 0.5, 0.5], ["Ni", "2h", 0.5, 0.5, 0.2523], ["Ni", "4i", 0, 0.5, 0.1281], ["Ni", "4i", 0, 0.5, 0.3758], ["Si", "1b", 0, 0, 0.5], ["Si", "2g", 0, 0, 0.2521]], "relaxed_in": "r²SCAN", "before_relaxation": {"source": "a calculated one from the Alexandria database", "space_group": "P4/mmm", "cell": {"a": 3.52, "c": 14.018}, "sites": [["Cr", "1a", 0, 0, 0], ["Ni", "1c", 0.5, 0.5, 0], ["Ni", "1d", 0.5, 0.5, 0.5], ["Ni", "2h", 0.5, 0.5, 0.2511], ["Ni", "4i", 0, 0.5, 0.1266], ["Ni", "4i", 0, 0.5, 0.3754], ["Si", "1b", 0, 0, 0.5], ["Si", "2g", 0, 0, 0.2521]]}}, "values": {"formation_energy_eV_per_atom": -0.312, "energy_above_hull_meV_per_atom": 16, "cohesive_energy_eV_per_atom": 4.9, "band_gap_eV": 0.0, "states_at_fermi_level_per_eV_per_atom": 0.57, "unenhanced_sommerfeld_coefficient_mJ_per_K2_per_mol_of_atoms": 1.35, "density_g_per_cm3": 8.29, "volume_Å3_per_atom": 10.53, "magnetic_order": "ferromagnetic", "kind_of_order_is_decided_in_this_method": false, "net_moment_μB_per_formula_unit": 1.82, "dimensions_of_bonding": 3, "is_polar": false, "nearest_neighbours_Å": {"Ni–Ni": 2.44, "Ni–Si": 2.45, "Cr–Ni": 2.46}, "neighbours": {"Cr": "12 Ni (4 at 2.46 and 8 at 2.49 Å) [cuboctahedron]", "Ni1": "4 Cr at 2.46 Å and 8 Ni at 2.49 Å [cuboctahedron]", "Ni2, Ni3 and Ni5": "8 Ni at 2.44 to 2.46 Å and 4 Si at 2.45 to 2.46 Å [cuboctahedron]", "Ni4": "2 Si at 2.45 Å, 8 Ni (2 at 2.45, 4 at 2.46 and 2 at 2.49 Å) and 2 Cr at 2.49 Å [cuboctahedron]", "Si1 and Si2": "12 Ni at 2.45 to 2.46 Å [cuboctahedron]"}, "shortest_distances_of_other_pairs_Å": {"Si–Si": 3.44, "Cr–Cr": 3.48, "Cr–Si": 3.5}, "lowest_mixture_of_other_formulas": [{"formula": "Ni3Si", "space_group": "Pm-3m", "share_of_atoms": 0.458, "formation_energy_eV_per_atom": -0.437, "structure_is_from": "the Materials Project"}, {"formula": "Cr6Ni16Si7", "space_group": "Fm-3m", "share_of_atoms": 0.302, "formation_energy_eV_per_atom": -0.425, "structure_is_from": "the Materials Project"}, {"formula": "Ni", "share_of_atoms": 0.24}], "energy_above_that_mixture_meV_per_atom": 16}, "notes_on_the_results": {"notes": ["The formation energy is relative to antiferromagnetic bcc Cr, ferromagnetic fcc Ni and diamond Si.", "The relaxed crystal is itself among the listed phases, one from Alexandria.", "The magnetic order is undecided, since the lowest states are too close to rank with confidence."]}, "run_times": {"relaxation_and_ground_state": ["The learned potential PET-OMat, first guess at the structure, which DFT may not use (16 atoms): 6 s on 4 vCPUs (Intel Xeon).", "r²SCAN single point, 3 runs (16 atoms): from 15 s (256 k-points, light settings) to 25 s (256 k-points, spin-polarised, light settings) on 4 vCPUs (AMD EPYC), summing to 56 s.", "r²SCAN single point, 10 runs (spin-polarised): from 21 s (32 atoms, 128 k-points, light settings) to 1.9 min (32 atoms, 784 k-points) on 16 vCPUs (AMD EPYC), summing to 8.7 min.", "r²SCAN relaxation (16 atoms, 256 k-points, spin-polarised, 5 steps): 27 s on 16 vCPUs (AMD EPYC).", "r²SCAN single point with band energies (16 atoms, 1,568 k-points, bands at 141 k-points, spin-polarised): 64 s on 16 vCPUs (AMD EPYC).", "Together these used 2.8 vCPU-hours."]}}